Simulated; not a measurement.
{"formula": "ZnAl5", "space_group": "Cm", "property": "Bader charges", "method": {"name": "r²SCAN, with Bader's analysis of the density", "program": "our DFT code", "known_error": "In our tests on over 100 crystals, our DFT code's and VASP's mean charges of an element differed by 0.01 e in the median, and by about 0.3 e at most, in perchlorates, where our DFT code's match a calculation with all the electrons."}, "notes": ["Sites are numbered by element in the order of the structure's list, and are given only where an element's atoms differ by 0.05 e or more.", "A Bader charge is not an oxidation state: in a salt it's usually smaller, and in an alloy it also counts how the atoms share the space.", "Our own script averages the atoms' charges, and gives any maximum of the density on a bond between two like atoms of a non-metal or metalloid to those atoms.", "Electrons between the atoms, as in an electride, count as an atom's unless the density has a maximum there."], "caution": "The crystal's structure or ground state is in some doubt; see the notes after the results.", "values": {"mean_charges_e": {"Zn": -0.49, "Al": 0.1}, "charges_of_unlike_sites_e": {"Al1": 0.06, "Al2": 0.13, "Al3": 0.1, "Al4": 0.1, "Al5": 0.09}, "mean_basin_volumes_Å3": {"Zn": 17.0, "Al": 15.6}}, "structure": {"cell": {"a": 10.519, "b": 2.803, "c": 6.715, "beta": 106.49}, "sites": [["Zn", "2a", 0, 0, 0], ["Al", "2a", 0.0558, 0, 0.6094], ["Al", "2a", 0.3347, 0, 0.6682], ["Al", "2a", 0.3887, 0, 0.2751], ["Al", "2a", 0.6664, 0, 0.3305], ["Al", "2a", 0.721, 0, 0.9427]], "relaxed_in": "r²SCAN", "starting_structure": "a calculated one from the Alexandria database"}, "ground_state": {"method": "r²SCAN", "program": "our DFT code", "energy_above_hull_meV_per_atom": 60, "magnetic_order": "none"}, "notes_on_the_results": {"notes": ["The remaining notes are on the crystal's structure and ground state.", "Another structure of this formula, one from Alexandria in space group P4/mmm, lies 44 meV per atom below the crystal."]}, "run_times": {"this_property": ["Our DFT code, r²SCAN single point with Bader charges (6 atoms, 972 k-points): 35 s on 4 vCPUs (Intel Xeon)."]}}